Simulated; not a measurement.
{"formula": "Ni5AlSi2", "space_group": "Pbam", "property": "optical response and colour of a metal", "method": {"name": "r²SCAN", "program": "dft", "known_error": "In our tests on 21 metals, its reflectance near 633 nm missed the measured one by 4 percentage points in the median, but by 19 to 28 in copper, TiN and AuAl₂, and in an earlier test by 38 in VN."}, "notes": ["The spectrum is that of independent particles, without local fields or spin–orbit coupling. The free electrons' damping isn't calculated, but taken as 0.1 eV. The transitions between bands are smeared by 0.1 eV, and their lifetimes, which would smooth peaks and dips, are left out.", "A reflectance is a flat surface's at normal incidence, and the colour is that of its mirror reflection in daylight. They and ε are means over polarisations. The film is free-standing and has that mean ε, and the sunlight is AM1.5G. The sphere is far smaller than the wavelength, and a value for a range is a mean over photon energy.", "The lowest plasmon is taken as the first energy at which ε₁ rises through zero with an ε₂ under 2, or under 5 if that zero is sharp. The strongest peak of energy loss can lie far higher. Over 8 eV ε₁ often grazes zero, so the plasmon can be many eV wide, and another zero could have counted. Its energy hasn't been tested against measurement."], "values": {"unscreened_plasma_energy_of_free_electrons_eV": 3.99, "least_unscreened_plasma_energy_over_polarisations_eV": 3.59, "polarisation_of_plasmon_and_onset": "along b", "lowest_plasmon_eV": 19.87, "interband_onset_eV": null, "reflectance_percent": {"450 nm": 43, "550 nm": 56, "633 nm": 58, "650 nm": 58}, "permittivity_at_633_nm": {"ε1": -5.1, "ε2": 18}, "interband_ε2": {"0.5 eV": 105, "0.75 eV": 36, "1 eV": 26, "1.25 eV": 22, "1.5 eV": 24, "2 eV": 17, "3 eV": 8.0, "5 eV": 11}, "plasmonic_quality_−ε1/ε2_at_633_nm": 0.28, "colour_CIELAB": {"L*": 79, "a*": -3, "b*": 12, "C*": 13}, "sunlight_absorbed_by_an_opaque_piece_percent": 40, "daylight_through_a_10_nm_film_percent": 30, "width_of_hyperbolic_range_eV": 0.0, "absorption_of_a_small_sphere_in_water_um2_per_um3": {"400 to 700 nm": 22, "700 to 1350 nm": 5.7}, "mean_interband_ε2_from_800_to_2500_nm": 35}, "structure": {"cell": {"a": 4.914, "b": 9.811, "c": 3.599}, "sites": [["Ni", "2a", 0, 0, 0], ["Ni", "4g", 0.0482, 0.257, 0], ["Ni", "4h", 0.2193, 0.6151, 0.5], ["Al", "2c", 0, 0.5, 0], ["Si", "4h", 0.1969, 0.8606, 0.5]], "relaxed_in": "r²SCAN", "starting_structure": "a calculated one from the Alexandria database"}, "ground_state": {"method": "r²SCAN", "program": "dft", "energy_above_hull_meV_per_atom": 80, "magnetic_order": "none"}, "notes_on_the_results": {"notes": ["The free electrons' plasma energy is 3.99 eV (3.6 along a, 4.7 along b and 3.6 along c). The plasmon is given for light polarised along b, where the crystal conducts best. That polarisation's ε₁ first rises through zero at 2.95 eV, but with an ε₂ of 7.8 that is too damped to count as a plasmon. The lowest zero that is sharp, or has little loss, is the plasmon at 19.87 eV.", "Up to 8 eV, the mean ε₂ of the transitions between bands has a local peak of 11 at 5.3 eV. For light polarised along b, the ε₂ of the transitions between bands is already over 1 at 0.3 eV, the lowest energy that is looked at, so no onset is given. A clear window, in which it stays under 1 just above the plasmon, is looked for only where the plasmon lies under 5 eV.", "At 633 nm, depending on the polarisation, it reflects 61% along a, 59% along b and 55% along c, a contrast of 6 points.", "The absorption of a small sphere of it in water has no strong, clear peak between 0.5 and 5 eV. The sphere's plasmon needs ε₁ near −3.5 and a small ε₂.", "From 6.01 eV to 6.59 eV, ε₁ is negative for one polarisation and positive for another, and that is the widest of several such stretches. But to count as hyperbolic it has to be larger in size than ε₂ in both, and no such range is 0.05 eV wide. Within that stretch it comes nearest at 6.22 eV, where ε is −0.63 + 9.7i along a, 0.61 + 9.5i along b and 0.44 + 9.2i along c."]}, "run_times": {"this_property": ["r²SCAN single point with independent-particle optics (16 atoms, 378 k-points, 189-point k-mesh for the optics, 211 bands, k·p interpolation between the k-points): 4.0 min on 4 vCPUs (Intel Xeon)."]}}